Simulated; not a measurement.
{"formula": "SrSe", "space_group": "Fm-3m", "property": "the band gap in the modified Becke–Johnson potential, a semilocal stand-in for a hybrid", "method": {"name": "the mBJ potential, starting from the crystal as relaxed in r²SCAN+rVV10", "program": "VASP 6.6.1", "run_in": "mBJ", "in_general": "Tran and Blaha's potential (2009) is made for gaps. It is self-consistent on the ground state's structure and magnetic order, without spin–orbit coupling. In our tests against measured gaps, it erred by 0.2 eV without bias for 29 common s–p semiconductors, where r²SCAN was 0.55 too low. mBJ averaged 0.7 too low for wide-gap insulators, 0.4 for empty d shells and 1.3 for copper(I). Open d shells can be far off. VASP gives the potential and its levels, and our own scripts find the band edges.", "caveats": ["The authors of mBJ fitted its two parameters to the measured band gaps of 23 solids, and this crystal may have been among them."]}, "values": {"band_gap_in_mBJ_in_eV": 3.08, "excess_of_the_least_direct_gap_over_the_band_gap_in_mBJ_in_eV": 0.52}, "structure": {"cell": {"a": 6.242}, "sites": [["Sr", "4a", 0, 0, 0], ["Se", "4b", 0.5, 0.5, 0.5]], "relaxed_in": "r²SCAN+rVV10", "starting_structure": "a measured one from the Crystallography Open Database"}, "notes_on_the_results": {"notes": ["Band gap in mBJ, by VASP, on the structure that r²SCAN+rVV10 gave: 3.08 eV, indirect, from Γ to X. The least direct gap is 3.60 eV, at X.", "The potential's strength c, which follows from the cell's mean of |∇ρ|/ρ, is 1.25. Becke and Johnson's own potential has c = 1.", "Band gap in r²SCAN+rVV10 itself, by our DFT code in the ground state: 2.59 eV, indirect, from Γ to X."]}, "run_times": {"this_calculation": ["VASP, mBJ ground state and band-edge search (2 atoms, 5×5×5 k-mesh): 25 s on 16 vCPUs (AMD EPYC)."]}}